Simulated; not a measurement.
{"fragment": "H", "formula": "H", "covered_by": "cod*, 2 in the cell, or 1.3 a nm²", "abbreviations": {"cod": "1,5-cyclooctadiene, C8H12"}, "face": "Ru(0001)", "about": "Part of a network of reactions for the thermal atomic layer deposition of Ru on itself. The slab was cut from the crystal at rev-vdW-DF2's lattice (a = 2.711, c = 4.276 Å), and is 6.4 Å thick, with its lowest 50% of atoms held. In rev-vdW-DF2's tests of this slab with Cl, CO and an adatom, a finer k-mesh than the energies' moved an energy of adsorption by up to 0.01 eV (0.5%), a wider cell (where the site was the same) by 0.01 eV (0.6%), and more held layers by 0.07 eV (3.3%), where the percentages are of those energies' mean size.", "method": "Plane-wave PAW DFT in our DFT code. rev-vdW-DF2 made the structures and vibrations, from starts that learned potentials proposed, and r²SCAN+rVV10, optB88-vdW and RPBE are single points on those structures. optB88-vdW is close kin to rev-vdW-DF2, so their agreement shows little. RPBE has no dispersion, so it binds large fragments too weakly, to the slab and to each other. A star marks what is adsorbed. Energies are electronic, with no zero-point energy unless they say so. PET-MAD ran with D3 dispersion. The slab is Ru100, with its lowest 50 atoms held, in a cell of 1.59 nm² by 25 Å, with a dipole correction. Its k-mesh is 2×2 shifted for structures and 3×3 shifted for energies, which are extrapolated from a Gaussian smearing of 0.2 eV. Each energy had a search for lower electronic states. rev-vdW-DF2's also tested for a magnet, and the other methods have spin only where it found one. In a bond or a structure the slab's atoms are marked (s) and the layer's (l), and z is from the slab's highest atom under the layer alone. Atoms count as bonded within 1.22 times the sum of their covalent radii plus 0.1 Å, and hollows of different stacking aren't told apart. Wavenumbers are with the slab held still, so by the reduced mass the stretch of a bond to one of its atoms is too low, by up to about half where that atom is much the lighter. The layer is held still too, so the stretch of a heavy atom's bond to one of its light atoms can be several times too low. The layer's copies are spectators, and whatever the equation names is added to them. Every structure has that same count, which stay whole on the slab but are arranged anew, and its energy is taken against the layer alone, as its own search arranged it, which needn't be the lowest way. What is added can squeeze the spectators into the rest of a small cell, which can cost more than on a wide face at this coverage. Only a metal atom that is added, bare or in a complex, may bond to spectators, and not if one of its ligands is their like. Any other bond to one counts as another species, and so as another step. Whether such a layer would form, or last at a process's temperature, isn't tested here.", "the_layer_alone_in_rev-vdW-DF2": {"copies_by_their_bonds": {"C to 2 Ru (×4); H to 1 Ru (×4)": 1, "C to 1 Ru (×4); H to 1 Ru (×2)": 1}}, "known_errors": ["Against 9 binding energies of H, O and small molecules on Ru, Rh and Ir, derived from measurements, the mean absolute error was 0.33 eV (29% of the mean size) in rev-vdW-DF2, 0.49 (43%) in r²SCAN+rVV10, 0.33 (29%) in optB88-vdW and 0.29 (25%) in RPBE. In rev-vdW-DF2, all of them were too strong. RPBE's error is mostly that of NH₃ and two alkanes, which it binds too weakly or not at all. In rev-vdW-DF2, 7 differences between them of over 0.2 eV (0.61 on average) were 25% off, and 100% had the right sign. So rev-vdW-DF2 missed our pass mark (0.2 eV and 25%, with differences under 50% off and 85% right in sign). Trends between faces are barely tested. No measured case had a halogen, a precursor or a large ligand, or was on Mo or a compound.", "That check is of clean faces. Among spectators only two values were checked, water's binding among O on Ru and CO's barrier to burning among O on Rh (with 0.44 of a layer, against the measured 0.5), and the mean absolute error was 0.18 eV (20% of the mean size) in rev-vdW-DF2, 0.33 (37%) in r²SCAN+rVV10, 0.18 (21%) in optB88-vdW and 0.27 (30%) in RPBE. These are too few for a pass.", "A lower arrangement may exist. A fragment that is no step's reactant has seldom had such a start.", "Of 161 random states and tops on covered faces, a search twice as long from another seed found one lower by over 0.1 eV for 29 (18%), by 1.12 eV at most, and only a higher one for 25. It found one for 1 of the 2 that had none.", "In 14 random cases with no spin in the narrower cells, VASP's r²SCAN+rVV10 gave the saddles' heights over their two ends within 0.008 eV of this program's on average (1.0% of their mean size), and 0.04 eV at worst."], "search": "The learned potential PET-MAD relaxed 73 starts, and then 32 changes to the lowest. Some were set aside, as a spectator broke up (7 starts). Another learned potential relaxed the lowest again. DFT relaxed 4 of the proposed structures.", "reaction": "0.5 H2(g) → H*", "its_energy_eV": {"covered": {"rev-vdW-DF2": -0.61, "r²SCAN+rVV10": -0.72, "optB88-vdW": -0.55, "RPBE": -0.46, "range": "0.26 eV, 44% of their mean size (0.17 eV without RPBE)", "signs": "agree"}, "clean": {"rev-vdW-DF2": -0.62, "r²SCAN+rVV10": -0.73, "optB88-vdW": -0.56, "RPBE": -0.47}}, "rise_from_the_clean_face_eV": {"rev-vdW-DF2": 0.0, "r²SCAN+rVV10": 0.01, "optB88-vdW": 0.0, "RPBE": 0.01, "range": "0.01 eV, of values near zero (0.01 eV without RPBE)", "signs": "too near zero to tell"}, "in_rev-vdW-DF2": {"bonded": "H to 3 Ru", "bonded_on_the_clean_face": "H to 3 Ru", "bonds_to_the_slab_Å": {"H1–Ru(s)": [1.9, 1.91, 1.91]}, "bader_charge_e": -0.27, "work_function_eV": {"the_layer_alone": 3.68, "with_it": 3.67}, "wavenumbers_cm-1": "786 788 1091", "to_the_nearest_spectators_Å": ["H1–H(l) 3.86", "H1–H(l) 3.88"], "structure_Å": "H1 0.00 0.00 0.60; Ru(s) 0.00 -1.59 -0.47; Ru(s) -1.35 0.80 -0.48; Ru(s) 1.37 0.80 -0.46; H(l) -2.69 2.29 2.15; H(l) -3.06 -2.16 1.61"}, "notes": ["Some of the clean face's values are from a cell of another width."], "run_times": ["a search for a fragment's layers with the learned potential PET-MAD (260 atoms): 7,534 s on 16 vCPUs (AMD EPYC).", "anneals by molecular dynamics, and relaxations with a learned potential, and not DFT (140 atoms): 61 s on one shared H100.", "relaxations with a learned potential, and not DFT, 2 runs (140 to 141 atoms): 1 s each on one shared H100.", "rev-vdW-DF2 relaxation of a slab in our DFT code, 9 runs (140 to 141 atoms): 187 to 499 s each on 16 vCPUs (AMD EPYC).", "rev-vdW-DF2 single point on a slab in our DFT code, with a search for lower electronic states, 3 runs (140 to 141 atoms): 154 to 1,371 s each on 16 vCPUs (AMD EPYC, Intel Xeon).", "a search for a fragment's poses with the learned potential PET-MAD (101 atoms): 45 s on 16 vCPUs (AMD EPYC).", "a search for a fragment's poses among spectators with the learned potential PET-MAD (141 atoms): 318 s on 16 vCPUs (AMD EPYC).", "r²SCAN+rVV10 single point on a slab in our DFT code, with a search for lower electronic states, 2 runs (140 to 141 atoms): 619 to 636 s each on 16 vCPUs (AMD EPYC, Intel Xeon).", "optB88-vdW single point on a slab in our DFT code, with a search for lower electronic states, 2 runs (140 to 141 atoms): 114 to 165 s each on 16 vCPUs (AMD EPYC).", "RPBE single point on a slab in our DFT code, with a search for lower electronic states, 2 runs (140 to 141 atoms): 106 to 123 s each on 16 vCPUs (AMD EPYC).", "rev-vdW-DF2 force constants of an adsorbate by finite differences in our DFT code (141 atoms): 327 s on 16 vCPUs (Intel Xeon)."]}